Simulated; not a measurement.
{"formula": "Ag2GaSbS4", "space_group": "Pmn2_1", "property": "effective masses", "method": {"name": "r²SCAN without spin–orbit coupling or phonons, as the bare bands' conductivity masses, averaged over each edge's carriers at 300 K", "program": "The DFT code and BoltzTraP2 26.3.1", "known_error": "In our tests against HSE06 with spin–orbit coupling, r²SCAN's mean masses were 8% off for the electrons of 12 semiconductors and 13% off for the holes of nine, which were mostly too light."}, "notes": ["A carrier's mass is the harmonic mean over directions.", "The distance to the next band is the least at one k-point, among the states within 0.1 eV of the edge.", "Spin–orbit coupling on its heavy atoms can change the masses markedly.", "Coordinates of k are in the reciprocal axes of the conventional cell.", "The remaining notes are on the crystal's structure and ground state.", "r²SCAN puts Cu's and Ag's filled d levels too high, so such a compound's gap is typically 0.6 to 1.1 eV too narrow, and can close."], "caution": "Some of these results are doubtful; see the notes after them.", "values": {"electron_mass_mₑ": 0.48, "electron_masses_by_direction_mₑ": {"along c": 0.34, "along a": 0.5, "along b": 0.8}, "electron_density_of_states_mass_mₑ": 0.78, "effective_density_of_conduction_states_at_300_K_per_cm3": 1.7e+19, "conduction_bottom_at": "near k = (0, 0.48, 0.4)", "distance_to_the_next_conduction_band_eV": 0.05, "hole_mass_mₑ": 0.92, "hole_masses_by_direction_mₑ": {"along b": 0.78, "along c": 0.89, "along a": 1.2}, "hole_density_of_states_mass_mₑ": 1.3, "effective_density_of_valence_states_at_300_K_per_cm3": 3.6e+19, "valence_top_at": "zone-boundary point k = (0, 0.5, 0)", "distance_to_the_next_valence_band_eV": 0.08}, "structure": {"cell": {"a": 9.024, "b": 6.586, "c": 6.236}, "sites": [["Ag", "4b", 0.2443, 0.1884, 0], ["Ga", "2a", 0, 0.3508, 0.4972], ["Sb", "2a", 0, 0.7246, 0.9722], ["S", "2a", 0, 0.3596, 0.8721], ["S", "2a", 0, 0.6798, 0.3718], ["S", "4b", 0.2118, 0.1937, 0.4049]], "relaxed_in": "r²SCAN", "starting_structure": "a calculated one from the Alexandria database"}, "ground_state": {"method": "r²SCAN", "program": "dft", "energy_above_hull_meV_per_atom": 62, "magnetic_order": "none"}, "notes_on_the_results": {"notes": ["HSE06 puts the valence top at zone-boundary point k = (0.5, 0.5, 0.5), so the holes' masses may differ from these."]}, "run_times": {"this_property": ["r²SCAN single point with band energies, 6 runs (16 atoms, 24 k-points): from 11 s (bands at 36 k-points) to 42 s (bands at 320 k-points) on 16 vCPUs (AMD EPYC), summing to 3.0 min.", "r²SCAN single point with band energies (16 atoms, 24 k-points, bands at 1 k-point): 9 s on 4 vCPUs (AMD EPYC).", "BoltzTraP2, band interpolation and Boltzmann transport (16 atoms, 6 bands, 724 irreducible k-points): 15 s on 4 vCPUs (AMD EPYC).", "Together these used 49 vCPU-minutes."]}}